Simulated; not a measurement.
{"formula": "Ba2Pd", "space_group": "Pnma", "property": "Bader charges", "method": {"name": "r²SCAN, with Bader's analysis of the density", "program": "our DFT code", "known_error": "In our tests on over 100 crystals, our DFT code's and VASP's mean charges of an element differed by 0.01 e in the median, and by about 0.3 e at most, in perchlorates, where our DFT code's match a calculation with all the electrons."}, "notes": ["A Bader charge is not an oxidation state: in a salt it's usually smaller, and in an alloy it also counts how the atoms share the space.", "Our own script averages the atoms' charges, and gives any maximum of the density on a bond between two like atoms of a non-metal or metalloid to those atoms.", "Electrons between the atoms, as in an electride, count as an atom's unless the density has a maximum there."], "caution": "The crystal's structure or ground state is in some doubt; see the notes after the results.", "values": {"mean_charges_e": {"Ba": 0.94, "Pd": -1.88}, "mean_basin_volumes_Å3": {"Ba": 34.1, "Pd": 45.6}}, "structure": {"cell": {"a": 8.345, "b": 5.148, "c": 10.602}, "sites": [["Ba", "4c", 0.0043, 0.25, 0.157], ["Ba", "4c", 0.3627, 0.25, 0.9143], ["Pd", "4c", 0.2605, 0.25, 0.5838]], "relaxed_in": "r²SCAN", "starting_structure": "a calculated one from the Materials Project"}, "ground_state": {"method": "r²SCAN", "program": "our DFT code", "energy_above_hull_meV_per_atom": 81, "magnetic_order": "none"}, "notes_on_the_results": {"notes": ["The remaining notes are on the crystal's structure and ground state.", "The crystal lies 81 meV per atom above another structure of this formula, one from OQMD in space group R3m."]}, "run_times": {"this_property": ["Our DFT code, r²SCAN single point with Bader charges (12 atoms, 200 k-points): 13 s on 16 vCPUs (AMD EPYC)."]}}